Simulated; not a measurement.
{"formula": "SrCu5Ge2", "space_group": "Immm", "property": "optical response and colour of a metal", "method": {"name": "r²SCAN", "program": "dft", "known_error": "In our tests on 21 metals, its reflectance near 633 nm missed the measured one by 4 percentage points in the median, but by 19 to 28 in copper, TiN and AuAl₂, and in an earlier test by 38 in VN."}, "notes": ["The spectrum is that of independent particles, without local fields or spin–orbit coupling. The free electrons' damping isn't calculated, but taken as 0.1 eV. The transitions between bands are smeared by 0.1 eV, and their lifetimes, which would smooth peaks and dips, are left out.", "A reflectance is a flat surface's at normal incidence, and the colour is that of its mirror reflection in daylight. They and ε are means over polarisations. The film is free-standing and has that mean ε, and the sunlight is AM1.5G. The sphere is far smaller than the wavelength, and a value for a range is a mean over photon energy. The dip is the lowest clear local minimum from 390 to 750 nm, and its place is only rough.", "r²SCAN puts the filled d bands of Cu too high, so any transitions from them begin too low, in a true metal by some tenths of an eV.", "The lowest plasmon is taken as the first energy at which ε₁ rises through zero with an ε₂ under 2, or under 5 if that zero is sharp. The strongest peak of energy loss can lie far higher. Over 8 eV ε₁ often grazes zero, so the plasmon can be many eV wide, and another zero could have counted. Its energy hasn't been tested against measurement."], "structure": {"cell": {"a": 4.046, "b": 6.761, "c": 9.437}, "sites": [["Sr", "2a", 0, 0, 0], ["Cu", "2d", 0.5, 0, 0.5], ["Cu", "8l", 0, 0.1769, 0.3592], ["Ge", "4j", 0.5, 0, 0.2518]], "relaxed_in": "r²SCAN", "starting_structure": "a calculated one from the Alexandria database"}, "values": {"unscreened_plasma_energy_of_free_electrons_eV": 5.34, "least_unscreened_plasma_energy_over_polarisations_eV": 4.85, "polarisation_of_plasmon_and_onset": "along b", "lowest_plasmon_eV": 14.44, "interband_onset_eV": null, "reflectance_percent": {"450 nm": 39, "550 nm": 59, "633 nm": 68, "650 nm": 69}, "permittivity_at_633_nm": {"ε1": -9.5, "ε2": 12}, "dip_in_reflectance": {"wavelength_nm": 390, "reflectance_percent": 36}, "interband_ε2": {"0.5 eV": 53, "0.75 eV": 30, "1 eV": 28, "1.25 eV": 23, "1.5 eV": 18, "2 eV": 11, "3 eV": 6.9, "5 eV": 7.3}, "plasmonic_quality_−ε1/ε2_at_633_nm": 0.8, "colour_CIELAB": {"L*": 81, "a*": 2, "b*": 19, "C*": 20}, "sunlight_absorbed_by_an_opaque_piece_percent": 35, "daylight_through_a_10_nm_film_percent": 41, "width_of_hyperbolic_range_eV": 0.0, "absorption_of_a_small_sphere_in_water_um2_per_um3": {"400 to 700 nm": 29, "700 to 1350 nm": 4.8}, "mean_interband_ε2_from_800_to_2500_nm": 28}, "ground_state": {"method": "r²SCAN", "program": "dft", "energy_above_hull_meV_per_atom": 109, "magnetic_order": "none"}, "notes_on_the_results": {"notes": ["The free electrons' plasma energy is 5.34 eV (5.5 along a, 5.6 along b and 4.8 along c). The plasmon is given for light polarised along b, where the crystal conducts best. That polarisation's ε₁ first rises through zero at 3.08 eV, but with an ε₂ of 7.0 that is too damped to count as a plasmon. The lowest zero that is sharp, or has little loss, is the plasmon at 14.44 eV.", "Up to 8 eV, the mean ε₂ of the transitions between bands has a local peak of 8.9 at 4.1 eV. For light polarised along b, the ε₂ of the transitions between bands is already over 1 at 0.3 eV, the lowest energy that is looked at, so no onset is given. A clear window, in which it stays under 1 just above the plasmon, is looked for only where the plasmon lies under 5 eV.", "At 633 nm, by axis, ε is −8.1 + 6.4i along a, −12 + 9.2i along b and −8.3 + 20i along c. Depending on the polarisation, it reflects 69% along a, 73% along b and 63% along c, a contrast of 10 points.", "The absorption of a small sphere of it in water has no strong, clear peak between 0.5 and 5 eV, but rises to 67 μm² per μm³ by 5 eV. The sphere's plasmon needs ε₁ near −3.5 and a small ε₂.", "From 2.52 eV to 4.94 eV, ε₁ is negative for one polarisation and positive for another, and that is the widest of several such stretches. But to count as hyperbolic it has to be larger in size than ε₂ in both, and no such range is 0.05 eV wide. Within that stretch it comes nearest at 2.84 eV, where ε is 2.6 + 6.4i along a, −0.63 + 6.6i along b and −3.1 + 7.7i along c."]}, "run_times": {"this_property": ["r²SCAN single point with independent-particle optics (8 atoms, 540 k-points, 270-point k-mesh for the optics, 114 bands, k·p interpolation between the k-points): 1.7 min on 4 vCPUs (AMD EPYC)."]}}